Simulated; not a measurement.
{"formula": "Ce2ReAl3", "space_group": "P6_3/mmc", "property": "relaxed structure and formation energy", "method": {"name": "r²SCAN", "program": "dft", "known_error": "On alloys and other crystals with few anions or none in our tests, it missed measured formation enthalpies by 0.05 eV per atom and volumes by 1.5% on average. Its competing phases and elements may have used any of our builds. Put on one zero, their energies agreed within 0.13 meV per atom in nine of ten, but about one magnetic run in fifty ended in another state."}, "notes": ["A learned potential took the relaxation's first steps, and DFT finished it. No distortion of lower symmetry was looked for, except any that an order of spins or orbitals brings, so the crystal may be unstable against one.", "The values with spin–orbit coupling rest on a further run, with no atom moved and the spins started along c. All the others leave it out.", "The hull is built from a list of measured and predicted phases of these elements, in the same method. Most of those were relaxed by a learned potential and then loosely by DFT, which in a few left the potential's cell as it was.", "In our tests the cohesive energies of 22 transition metals missed by 0.4 eV per atom on average, and a compound carries its elements' errors in proportion.", "The states at the Fermi level are averaged over about 0.1 eV.", "The formation energy is relative to fcc Ce, hcp Re and fcc Al.", "Our list of phases has no other structure of this formula, so none was compared.", "r²SCAN leaves the 4f electron of trivalent Ce at the Fermi level, which can make an insulator a metal. A partly filled 4f shell has several states in r²SCAN, and a calculation can end in one that is up to 0.1 eV per atom above the lowest.", "r²SCAN can give a metal moments that are too large, or that the real one lacks, and can choose the wrong order.", "The moment on Ce is the spin alone, without the orbital moment, which opposes the spin and is usually larger."], "caution": "Some of these results are doubtful; see the notes after them.", "values": {"formation_energy_eV_per_atom": -0.428, "energy_above_hull_meV_per_atom": 0, "cohesive_energy_eV_per_atom": 4.81, "band_gap_eV": 0.0, "states_at_fermi_level_per_eV_per_atom": 0.72, "unenhanced_sommerfeld_coefficient_mJ_per_K2_per_mol_of_atoms": 1.69, "density_g_per_cm3": 7.59, "volume_Å3_per_atom": 19.95, "magnetic_order": "antiferromagnetic", "kind_of_order_is_decided_in_this_method": false, "net_moment_μB_per_formula_unit": 0.0, "formation_energy_with_spin_orbit_eV_per_atom": -0.423, "band_gap_with_spin_orbit_eV": 0.0, "states_at_fermi_level_with_spin_orbit_per_eV_per_atom": 0.81, "dimensions_of_bonding": 3, "is_polar": false, "nearest_neighbours_Å": {"Al–Al": 2.67, "Re–Al": 2.74, "Ce–Al": 3.17}, "neighbours": {"Ce": "9 Al (3 at 3.17 and 6 at 3.31 Å), 3 Re at 3.22 Å and 4 Ce (3 at 3.31 and 1 at 3.65 Å)", "Re": "6 Al at 2.74 Å and 6 Ce at 3.22 Å [icosahedron]", "Al": "4 Al (2 at 2.67 and 2 at 2.86 Å), 2 Re at 2.74 Å and 6 Ce (2 at 3.17 and 4 at 3.31 Å) [icosahedron]"}, "lowest_mixture_of_other_formulas": [{"formula": "CeAl2", "space_group": "Fd-3m", "share_of_atoms": 0.667, "formation_energy_eV_per_atom": -0.521, "structure_is_from": "the Materials Project"}, {"formula": "Ce2Re3Al", "space_group": "R-3m", "share_of_atoms": 0.333, "formation_energy_eV_per_atom": -0.205, "structure_is_from": "Alexandria"}], "energy_above_that_mixture_meV_per_atom": -12}, "structure": {"cell": {"a": 5.527, "c": 9.052}, "sites": [["Ce", "4f", "1/3", "2/3", 0.0484], ["Re", "2a", 0, 0, 0], ["Al", "6h", 0.8392, 0.6784, 0.25]], "relaxed_in": "r²SCAN", "before_relaxation": {"source": "a calculated one from the Alexandria database", "space_group": "P6_3/mmc", "cell": {"a": 5.502, "c": 9.091}, "sites": [["Ce", "4f", "1/3", "2/3", 0.0474], ["Re", "2a", 0, 0, 0], ["Al", "6h", 0.8376, 0.6752, 0.25]]}}, "notes_on_the_results": {"notes": ["The relaxed crystal is itself among the listed phases, one from Alexandria.", "The magnetic order is undecided, since the lowest states are too close to rank with confidence.", "In its magnetic order, a distortion strains the crystal by up to 0.7% and shifts atoms by up to 0.06 Å, which is averaged out in the structure that is given."]}, "run_times": {"relaxation_and_ground_state": ["The learned potential PET-MAD, first guess at the structure, which DFT may not use (12 atoms): 15 s on 4 vCPUs (AMD EPYC).", "r²SCAN single point, 6 runs (12 atoms, spin-polarised): from 34 s (75 k-points) to 7.7 min (245 k-points, light settings) on 4 vCPUs (Intel Xeon), summing to 17 min.", "r²SCAN single point, 4 runs (12 atoms, spin-polarised): from 35 s (245 k-points, light settings) to 54 s (600 k-points) on 16 vCPUs (Intel Xeon), summing to 3.0 min.", "r²SCAN relaxation (12 atoms, 196 k-points, spin-polarised, 6 steps): 49 s on 16 vCPUs (Intel Xeon).", "r²SCAN single point (12 atoms, 245 k-points, light settings): 12 s on 4 vCPUs (Intel Xeon).", "r²SCAN single point, 13 runs (24 atoms, spin-polarised): from 14 s (120 k-points, light settings) to 78 s (300 k-points) on 16 vCPUs, summing to 6.7 min.", "r²SCAN relaxation, 2 runs (24 atoms, 90 k-points, spin-polarised): 44 s (6 steps) and 48 s (5 steps) on 16 vCPUs (Intel Xeon).", "r²SCAN single point with band energies (24 atoms, 300 k-points, bands at 120 k-points, spin-polarised): 72 s on 16 vCPUs (Intel Xeon).", "r²SCAN single point with density of states (24 atoms, 54 k-points, 432-point k-mesh for the density of states, spin-polarised): 52 s on 16 vCPUs (Intel Xeon).", "r²SCAN+SOC single point with density of states (24 atoms, 54 k-points, 432-point k-mesh for the density of states): 4.3 min on 16 vCPUs (Intel Xeon).", "Together these used 6.1 vCPU-hours."]}}